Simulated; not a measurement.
{"formula": "MgCuIn3", "space_group": "P2_1/c", "property": "plasma frequency and Fermi velocity", "method": {"name": "r²SCAN", "program": "The DFT code and BoltzTraP2 26.3.1", "known_error": "In our tests on 28 metals, its plasma frequencies missed the measured ones by 13% in the median and were mostly too high, most of all in the magnets Fe and FeSn, at 1.7 and 2.6 times the measured."}, "notes": ["BoltzTraP2 interpolated the bands from 7766 irreducible k-points. The sums over the Fermi surface are at 300 K, without spin–orbit coupling. The plasma frequency is Drude's, unscreened. All electrons are taken to have one mean free path λ, which isn't calculated. Correlations that make electrons heavier are left out."], "structure": {"cell": {"a": 8.034, "b": 5.809, "c": 9.406, "beta": 107.26}, "sites": [["Mg", "4e", 0.1229, 0.2469, 0.1556], ["Cu", "4e", 0.1967, 0.0018, 0.4202], ["In", "4e", 0.1295, 0.7454, 0.1583], ["In", "4e", 0.3064, 0.0192, 0.9531], ["In", "4e", 0.4947, 0.5024, 0.1684]], "relaxed_in": "r²SCAN", "starting_structure": "a calculated one from the Alexandria database"}, "values": {"plasma_frequency_eV": 6.16, "rms_fermi_velocity_1e5_m_per_s": 9.69, "resistivity_times_mean_free_path_1e-16_ohm_m2": 13.5, "lowest_plasma_frequency_eV": 5.65, "highest_plasma_frequency_eV": 6.79, "resistivity_times_mean_free_path_along_best_axis_1e-16_ohm_m2": 11.6, "resistivity_times_mean_free_path_along_worst_axis_1e-16_ohm_m2": 15.5}, "ground_state": {"method": "r²SCAN", "program": "dft", "energy_above_hull_meV_per_atom": 62, "magnetic_order": "none"}, "notes_on_the_results": {"notes": ["The plasma frequency is 6.79 eV along a, 5.99 along b and 5.65 normal to the ab plane, with a root mean square of 6.16. On their own k-mesh, these sums have 0.32 states per eV and atom at the Fermi level.", "The resistivity times λ is 11.6 × 10⁻¹⁶ Ω m² at 2° from a, 14.0 along b and 15.5 at 2° from the normal to the ab plane, with a harmonic mean of 13.5."]}, "run_times": {"this_property": ["r²SCAN single point with band energies, 21 runs (20 atoms, 120 k-points): from 38 s (bands at 56 k-points) to 3.3 min (bands at 941 k-points) on 16 vCPUs (Intel Xeon), summing to 43 min.", "BoltzTraP2, band interpolation and Boltzmann transport, 5 runs (20 atoms): from 7 s (8 bands, 56 irreducible k-points) to 53 s (10 bands, 2,822 irreducible k-points) on 4 vCPUs (AMD EPYC), summing to 95 s.", "BoltzTraP2, band interpolation and Boltzmann transport (20 atoms, 10 bands, 7,766 irreducible k-points): 2.5 min on 32 vCPUs (Intel Xeon).", "Together these used 13 vCPU-hours."]}}